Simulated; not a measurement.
{"film": "amorphous Si₃N₄", "guest": "Li", "charge": "+1", "method": "Plane-wave PAW DFT in our DFT code, at Γ, in fixed periodic cells with one added atom of the guest. Many starts were proposed by a learned potential, and r²SCAN found every structure here, with a cutoff of 330 eV, coarse grids and a held total spin. Energies are single points at those structures, with a free spin and the program's search for lower electronic states, in r²SCAN, r²SCAN+rVV10 and PBEsol at 570 eV, and in HSE06 and DD-PBE0 at 510 eV. (The cutoffs are smooth, and the program's warnings quote their upper ends, 10% higher.) Another method may prefer another site, spin or path than r²SCAN's. DD-PBE0 is PBE0 with 1/ε∞ of exact exchange, here 0.24. A full shell with a wide gap was tested for a magnetic state only in r²SCAN. There is no spin–orbit coupling, and no thermal or zero-point term. A cell's highest filled and lowest empty Kohn–Sham levels are given where they lie at the guest, shifted for its images, which can put them outside the gap.", "cells": "The film is modelled by 6 periodic cells, with no surface, which were chosen from 32 for a low energy, a wide gap and few dangling bonds. First learned NEP potentials quenched them from the melt at a median rate of about 20 K/ps and a chosen density, with springs against gas molecules, and the learned PET-MAD-S 1.6 annealed those. r²SCAN, in an earlier build of our DFT code, then aged each by keeping whichever of over 100 local disturbances lowered it, and r²SCAN+rVV10 relaxed it to zero stress. This record uses 4 of them.", "check_against_measurements": "This film and charge haven't been checked. In the method's main check, which it missed, singly charged ions' barriers in SiO₂ and As₂Se₃ were about a quarter too low. Six looser comparisons were from 56% too low to 31% too high, and four disputed or doubtful measurements were missed by factors of 2 to 9.", "known_errors": "Cells' barriers scatter by a median 21% of their mean. A missed chain leaves a barrier too high, and a missed site too low. Searched twice as hard from another seed, 11 barriers under 2.8 eV moved by a mean of 7% (37% at worst). Higher ones are usually too high: 11 moved by a mean of 12% (39% at worst), mostly downwards. The RPA, at r²SCAN's structures, differed from 113 full shells' barriers by a mean of 4%, and VASP's r²SCAN from 14 barriers by 1%. In cells four times as large, 9 barriers at charge +1 moved by a mean of 1.4%, and 3 other saddles weren't found again. Real films have rarer and deeper traps, and other defects, than a few small cells do.", "film_alone": {"atoms_in_a_cell": {"N": 64, "Si": 48}, "density_g_per_cm3": 3.08, "r²SCAN_permittivity_at_Γ_as_a_median_of_three_cells": {"static": 8.44, "optical": 4.11}, "gap_at_Γ_eV": {"r²SCAN": 3.44, "r²SCAN+rVV10": 3.4, "PBEsol": 2.91, "HSE06": 4.31, "DD-PBE0": 4.98}, "flaws_summed_over_these_cells": {"N with 4 bonds": 14, "N with 2 bonds": 8, "Si with 5 bonds": 6}}, "definitions": "A cell's barrier is the highest top on the lowest chain of hops found that takes the guest from its lowest site to a site at least 10 Å away, and counts from the lowest site. The search, in r²SCAN, pulled the guest from the low sites in many directions, ran elastic bands between some of them, converged the saddles that mattered, and relaxed to both sides of each. The other methods were run only at the first site and r²SCAN's one or two highest tops, so they can miss their own highest. It's that atom's own barrier, with no field and no other defect. The charge is the whole cell's, and the barrier has no correction for its images. The film's strain energy is that of its atoms as they stand, with the guest taken away, over the untouched film. Its lasting change compares the last site with the first, each emptied and relaxed. Two of the film's atoms count as bonded up to 0.33 Å over their covalent radii's sum, unless both are Si, Ge, B or P and they share two or more N, O or C neighbours. A bond is listed as broken or made only if their distance also changes by over 0.5 Å, and a metal's contacts with metals, Si or Ge aren't listed.", "this_charge's_mean_energy_over_the_stablest_at_mid-gap_eV": {"r²SCAN": 0.0, "HSE06": 0.0}, "mean_barrier_eV": {"r²SCAN": 2.16, "r²SCAN+rVV10": 2.18, "PBEsol": 2.12, "HSE06": 2.14, "DD-PBE0": 2.15}, "methods_spread_percent_of_r²SCAN's": 3, "methods_agree_on_the_cells'_order": true, "rates": {"about": "log₁₀ of the rate a second of such a move, from each method's mean barrier, with an assumed prefactor of 10¹³ a second, no field, and the film and the charge unchanged. An error of 0.2 eV is 1.5 powers of ten at 400 °C.", "100 °C": {"r²SCAN": -16.2, "r²SCAN+rVV10": -16.4, "PBEsol": -15.6, "HSE06": -15.9, "DD-PBE0": -16.0, "r²SCAN's_slowest_and_fastest_cells": [-19.8, -10.8]}, "400 °C": {"r²SCAN": -3.2, "r²SCAN+rVV10": -3.3, "PBEsol": -2.9, "HSE06": -3.0, "DD-PBE0": -3.1, "r²SCAN's_slowest_and_fastest_cells": [-5.2, -0.2]}}, "by_cell": {"cell 1": {"search": "129 pulls and 11 bands met 33 sites and 10 converged saddles, in 4,138 force calls, of which the last 3,774 gained little or nothing.", "barrier_eV": {"r²SCAN": 1.77, "r²SCAN+rVV10": 1.79, "PBEsol": 1.7, "HSE06": 1.7, "DD-PBE0": 1.71, "RPA on r²SCAN's orbitals, at Γ only, with a screening cutoff of 400 eV": 1.76}, "r²SCAN": {"lowest_site": {"film's_bonds_changed": "none", "neighbours_Å": "N 2.05, N 2.10, N 2.15, N 2.33", "guest's_Bader_charge_e": 0.9, "cell's_moment_μB": 0, "film's_strain_energy_eV": 0.39, "atoms_within_3.6_Å_of_the_guest_xyz": "N 1.39 -0.37 -1.46; N -1.43 0.90 -1.26; N 0.29 0.25 2.11; N -0.84 -1.92 -1.02; Si -2.16 -0.73 -1.50; Si 0.82 -1.96 -1.79; Si 1.84 1.16 1.94; Si -2.62 1.36 -0.08; N 2.58 1.40 0.37; N -1.89 1.80 1.44; Si 2.99 0.16 -0.79; Si -1.21 0.97 2.77; Si -0.85 2.18 -2.35; Si 0.56 -1.22 3.03; Si 1.69 0.63 -2.92; N -3.42 -0.20 -0.31; N 1.25 -2.52 2.03"}, "highest_top": {"distance_from_the_lowest_site_Å": 5.6, "film's_bonds_changed_since_then": "none", "neighbours_Å": "N 1.82, N 1.88, N 2.04, Si 2.27, Si 2.33, N 2.48, N 2.55", "guest's_Bader_charge_e": 0.87, "cell's_moment_μB": 0, "film's_strain_energy_eV": 0.7, "atoms_within_3.6_Å_of_the_guest_xyz": "N -1.12 -0.77 1.21; N 1.54 -0.92 -0.56; N 0.75 1.75 -0.71; Si 1.53 0.55 -1.58; Si -0.68 2.23 0.11; N -2.15 1.22 -0.17; N -0.10 1.81 1.79; Si -0.57 0.25 2.49; Si -1.15 -2.29 0.37; Si 0.86 -1.72 -1.95; N 0.54 -0.18 -2.73; N -0.57 -2.48 -1.35; Si -2.59 0.21 1.24; Si 3.05 -1.14 0.33; Si 2.29 2.61 -0.65"}, "hops": [{"top_eV": 1.22, "neighbours_at_the_top_Å": "N 1.91, N 2.19, N 2.21, Si 2.34", "next_site_eV": 0.9, "neighbours_there_Å": "N 2.05, N 2.16, N 2.18, N 2.47, N 2.51, Si 2.58", "guest_moves_Å": 5.9, "film's_largest_move_Å": 0.1, "lesser_sites_passed": 1}, {"top_eV": 1.77, "neighbours_at_the_top_Å": "N 1.82, N 1.88, N 2.04, Si 2.27, Si 2.33, N 2.48, N 2.55", "next_site_eV": 0.65, "neighbours_there_Å": "N 1.99, N 2.09, N 2.10, N 2.13, N 2.48", "guest_moves_Å": 5.2, "film's_largest_move_Å": 0.1}, {"top_eV": 1.41, "neighbours_at_the_top_Å": "N 1.92, N 2.16, N 2.31, Si 2.32, N 2.55", "next_site_eV": 0.38, "neighbours_there_Å": "N 2.15, N 2.19, N 2.22, N 2.23", "guest_moves_Å": 3.7, "film's_largest_move_Å": 0.1}, {"top_eV": 1.43, "neighbours_at_the_top_Å": "N 1.83, N 2.06, N 2.17, N 2.20, Si 2.33, Si 2.39, N 2.57", "next_site_eV": 1.05, "neighbours_there_Å": "N 1.93, N 1.94, N 2.01, N 2.34, Si 2.40, N 2.48", "guest_moves_Å": 3.0, "film's_largest_move_Å": 0.2}], "film's_bonds_changed_at_the_end": "none", "lasting_change_in_the_film_eV": 0.0}}, "cell 2": {"search": "569 pulls and 33 bands met 63 sites and 34 converged saddles, in 12,672 force calls, of which the last 3,677 gained little or nothing.", "barrier_eV": {"PBEsol": 2.45, "HSE06": 2.52, "DD-PBE0": 2.51}, "r²SCAN": {"lowest_site": {"film's_bonds_changed": "none", "neighbours_Å": "N 1.88, N 1.99, N 2.00, N 2.19", "guest's_Bader_charge_e": 0.87, "cell's_moment_μB": 0, "film's_strain_energy_eV": 0.41, "atoms_within_3.6_Å_of_the_guest_xyz": "N 1.15 0.98 -1.12; N 0.96 0.54 1.65; N -1.95 0.34 -0.26; N -0.28 -1.97 -0.90; Si -1.95 -1.40 -0.86; Si 2.28 -0.56 1.35; Si 0.99 2.54 -0.58; Si -0.23 0.44 2.88; N 1.99 -2.12 0.59; Si 0.81 -1.68 -2.30; Si 2.64 0.28 -1.33; Si -1.92 2.07 -1.19; Si 0.51 -3.00 0.42; Si -2.85 0.53 1.21; N -0.42 -2.55 1.80; N -1.92 0.32 2.65; N -0.66 3.16 -0.73; N 3.41 0.19 0.26; Si 1.48 2.16 2.31; N 2.50 -1.26 -2.11; N -1.75 1.47 -2.76; N -0.03 -0.78 -3.51"}, "highest_top": {"distance_from_the_lowest_site_Å": 11.2, "film's_bonds_changed_since_then": {"broken": {"Si–N": 1}}, "neighbours_Å": "N 1.79, N 1.94, N 1.97, N 2.17, Si 2.22", "guest's_Bader_charge_e": 0.86, "cell's_moment_μB": 0, "film's_strain_energy_eV": 2.19, "atoms_within_3.6_Å_of_the_guest_xyz": "N -0.18 1.62 -0.74; N -1.55 -1.15 -0.16; N -0.05 -0.09 1.97; N 1.34 -1.25 -1.16; Si -0.85 -1.62 1.25; Si -1.84 2.01 -0.32; Si 1.46 2.00 -1.19; Si 0.18 -1.37 -2.39; Si 2.77 -0.58 -0.42; Si 1.63 -0.19 2.38; Si -0.60 1.36 -2.50; N 2.47 -1.03 1.16; N 0.20 -2.93 0.94; Si 0.80 -2.93 -0.68; N 2.88 1.15 -0.67; N -2.66 1.43 1.12; N -0.73 -0.26 -3.12; N -2.27 1.63 -1.96; Si -3.12 -1.45 -0.57; Si -1.22 -0.30 3.26; N -0.30 -2.89 -1.99; N 1.06 1.79 -2.85"}, "hops": [{"top_eV": 2.32, "neighbours_at_the_top_Å": "N 1.79, N 1.86, N 1.91, Si 2.19, Si 2.21, N 2.56, N 2.57", "next_site_eV": 0.23, "neighbours_there_Å": "N 1.97, N 2.17, N 2.18, N 2.48, Si 2.54", "guest_moves_Å": 4.5, "film's_largest_move_Å": 0.1, "lesser_sites_passed": 1}, {"top_eV": 1.35, "neighbours_at_the_top_Å": "N 1.96, N 2.00, N 2.06, Si 2.31, Si 2.31, N 2.48", "next_site_eV": 1.1, "neighbours_there_Å": "N 1.83, N 1.91, N 1.92, N 2.07", "guest_moves_Å": 5.7, "film's_largest_move_Å": 0.1, "lesser_sites_passed": 1}, {"top_eV": 1.41, "neighbours_at_the_top_Å": "N 1.79, N 1.89, N 1.98, Si 2.30", "next_site_eV": 1.17, "neighbours_there_Å": "N 1.89, N 2.09, N 2.14, N 2.17, N 2.26, Si 2.39, Si 2.50, N 2.58", "guest_moves_Å": 2.1, "film's_largest_move_Å": 0.3}, {"top_eV": 2.22, "neighbours_at_the_top_Å": "N 1.91, N 1.93, N 2.02, N 2.04, Si 2.22, N 2.45", "next_site_eV": 1.97, "neighbours_there_Å": "N 1.88, N 1.92, N 1.97, N 2.02, Si 2.23", "guest_moves_Å": 0.9, "film's_largest_move_Å": 1.5}, {"top_eV": 2.4, "neighbours_at_the_top_Å": "N 1.71, N 1.84, N 2.21, N 2.41, N 2.49, N 2.57", "next_site_eV": 2.17, "neighbours_there_Å": "N 1.76, N 1.91, N 2.03, N 2.08, Si 2.36, Si 2.37", "guest_moves_Å": 1.9, "film's_largest_move_Å": 0.1}, {"neighbours_at_the_top_Å": "N 1.79, N 1.94, N 1.97, N 2.17, Si 2.22", "next_site_eV": 1.54, "neighbours_there_Å": "N 1.78, N 1.83, N 2.14, N 2.27, Si 2.32", "guest_moves_Å": 1.6, "film's_largest_move_Å": 1.6, "lesser_sites_passed": 1}], "film's_bonds_changed_at_the_end": "none", "lasting_change_in_the_film_eV": 0.0}}, "cell 3": {"search": "149 pulls and 20 bands met 41 sites and 10 converged saddles, in 4,139 force calls, of which the last 3,723 gained little or nothing.", "barrier_eV": {"r²SCAN": 2.39, "r²SCAN+rVV10": 2.42, "PBEsol": 2.32, "HSE06": 2.33, "DD-PBE0": 2.34}, "r²SCAN": {"lowest_site": {"film's_bonds_changed": "none", "neighbours_Å": "N 1.83, N 2.18, N 2.51", "guest's_Bader_charge_e": 0.9, "cell's_moment_μB": 0, "film's_strain_energy_eV": 0.34, "atoms_within_3.6_Å_of_the_guest_xyz": "N -0.06 -1.23 1.34; N 1.65 1.41 0.23; N 0.38 1.65 -1.86; Si 1.94 1.02 -1.43; N -0.06 -1.91 -1.98; Si 0.67 2.70 0.95; Si -0.99 1.05 -2.58; N -2.16 -0.11 -2.07; Si -1.38 -1.38 2.30; N 2.18 -0.59 -2.06; Si 1.18 -2.32 1.68; N 0.25 1.92 2.46; N 1.84 -2.56 0.04; Si 0.87 -1.01 -3.13; N -2.32 0.06 2.53; Si -1.67 -1.76 -2.46; Si 3.01 -1.56 -0.79; Si 0.73 -3.25 -1.18; N -0.72 3.51 0.24; Si 3.27 1.22 0.85"}, "highest_top": {"distance_from_the_lowest_site_Å": 3.7, "film's_bonds_changed_since_then": "none", "neighbours_Å": "N 1.78, N 1.95, N 2.02, Si 2.20, Si 2.31, N 2.32", "guest's_Bader_charge_e": 0.86, "cell's_moment_μB": 0, "film's_strain_energy_eV": 0.98, "atoms_within_3.6_Å_of_the_guest_xyz": "N -0.69 -0.03 -1.63; N 0.94 1.17 1.25; N 1.05 -1.72 0.01; Si -0.86 1.50 1.36; Si -0.06 -1.51 -1.66; Si 2.05 -0.18 1.05; N -1.86 -0.01 1.39; N -1.29 2.24 -0.14; Si -1.66 1.28 -1.60; Si -1.45 -1.55 2.20; Si -0.06 -3.14 0.21; N 3.28 -0.02 0.02; N -0.89 -2.92 -1.25; N -0.12 -1.03 3.13"}, "hops": [{"top_eV": 2.39, "neighbours_at_the_top_Å": "N 1.78, N 1.95, N 2.02, Si 2.20, Si 2.31, N 2.32", "next_site_eV": 0.47, "neighbours_there_Å": "N 1.98, N 2.06, N 2.17, N 2.27, N 2.28", "guest_moves_Å": 5.8, "film's_largest_move_Å": 0.1, "lesser_sites_passed": 2}, {"top_eV": 1.27, "neighbours_at_the_top_Å": "N 2.27, N 2.32, N 2.33, Si 2.48, Si 2.64", "next_site_eV": 0.51, "neighbours_there_Å": "N 2.12, N 2.15, N 2.25, N 2.30, N 2.44, Si 2.59", "guest_moves_Å": 3.6, "film's_largest_move_Å": 0.1}, {"top_eV": 1.69, "top_is": "a site with next to no barrier beside it", "neighbours_at_the_top_Å": "N 2.02, N 2.07, N 2.14, N 2.21, N 2.23, Si 2.40, Si 2.42, Si 2.49", "next_site_eV": 1.69, "neighbours_there_Å": "N 2.02, N 2.07, N 2.14, N 2.21, N 2.23, Si 2.40, Si 2.42, Si 2.49", "guest_moves_Å": 2.9, "film's_largest_move_Å": 0.2}], "film's_bonds_changed_at_the_end": "none", "lasting_change_in_the_film_eV": 0.0}}, "cell 4": {"search": "3 paths that a learned potential proposed, 442 pulls (30 of them drawing together atoms of the film that had lost a bond) and 17 bands met 87 sites and 35 converged saddles, in 13,261 force calls, of which the last 3,813 gained little or nothing.", "barrier_eV": {"r²SCAN": 2.08, "r²SCAN+rVV10": 2.1, "PBEsol": 2.02, "HSE06": 2.03, "DD-PBE0": 2.03}, "r²SCAN": {"lowest_site": {"film's_bonds_changed": {"broken": {"Si–N": 5}, "made": {"Si–N": 4}}, "neighbours_Å": "N 1.97, N 2.17, N 2.23, N 2.29", "guest's_Bader_charge_e": 0.89, "cell's_moment_μB": 0, "film's_strain_energy_eV": 0.22, "atoms_within_3.6_Å_of_the_guest_xyz": "N 1.07 1.08 1.25; N -2.03 0.11 -0.74; N 1.46 0.96 -1.39; N 0.18 -2.15 0.76; Si 1.87 1.83 0.06; N 1.10 -1.74 -1.95; Si 2.26 -0.43 -1.92; Si 0.60 0.93 2.82; Si 1.11 -2.82 -0.56; N -0.03 -0.65 3.05; Si 0.91 -1.90 2.37; Si -2.34 -1.48 -1.55; Si -2.00 1.42 -2.04; Si -3.05 0.91 0.55; Si -1.43 -2.85 0.61; Si 1.09 2.49 -2.12; N -0.61 2.35 -2.51; N -2.74 0.54 2.25; N -1.56 -3.05 -1.09"}, "highest_top": {"distance_from_the_lowest_site_Å": 6.8, "film's_bonds_changed_since_then": {"broken": {"Si–N": 1}, "made": {"Si–N": 1}}, "neighbours_Å": "N 1.79, N 1.89, N 2.10, Si 2.21, N 2.33", "guest's_Bader_charge_e": 0.87, "cell's_moment_μB": 0, "film's_strain_energy_eV": 0.56, "atoms_within_3.6_Å_of_the_guest_xyz": "N 0.00 -0.59 -1.69; N -0.70 0.23 1.74; N 1.83 0.70 0.74; Si 0.50 1.51 1.53; N 0.12 2.33 0.01; Si 0.78 -2.15 -1.38; Si -1.18 -1.61 1.81; Si 1.86 1.97 -0.41; Si 1.55 0.00 -2.36; Si -1.51 -0.20 -2.40; N 2.23 -1.28 -1.42; Si -1.39 2.42 -0.96; N -2.31 1.05 -1.51; N -2.02 -2.34 0.53; N 1.70 1.77 -2.10; N 0.28 -2.36 2.31; N 0.92 -3.30 -0.16; Si -1.32 0.26 3.32"}, "hops": [{"top_eV": 2.08, "neighbours_at_the_top_Å": "N 1.79, N 1.89, N 2.10, Si 2.21, N 2.33", "next_site_eV": 0.66, "neighbours_there_Å": "N 2.04, N 2.20, N 2.25, Si 2.86", "guest_moves_Å": 9.5, "film's_largest_move_Å": 0.7, "lesser_sites_passed": 3}, {"top_eV": 1.05, "top_is": "a site with next to no barrier beside it", "neighbours_at_the_top_Å": "N 1.90, N 2.13, N 2.22, N 2.38, Si 2.46", "next_site_eV": 1.05, "neighbours_there_Å": "N 1.90, N 2.13, N 2.22, N 2.38, Si 2.46", "guest_moves_Å": 1.2, "film's_largest_move_Å": 0.7}], "film's_bonds_changed_at_the_end": {"broken": {"Si–N": 2}, "made": {"Si–N": 2}}, "lasting_change_in_the_film_eV": 0.28}}}, "doubts": ["Some of these results are doubtful; see the notes after them."], "notes_on_the_results": {"doubts": ["At the lowest site in cell 2, the guest binds to or undoes a flaw of the cell's own (N with 2 bonds), which may hold some of the charge, and may be rarer in a real film.", "In cell 2 the guest leaves the film damaged, so a lower way probably exists, which may be a collective one.", "At the lowest site in cell 3, the guest binds to or undoes a flaw of the cell's own (N with 2 bonds), which may hold some of the charge, and may be rarer in a real film.", "At the lowest site in cell 4, the guest binds to or undoes a flaw of the cell's own (N with 2 bonds, N with 4 bonds, Si with 5 bonds), which may hold some of the charge, and may be rarer in a real film."]}, "run_times": ["further relaxations at one charge, in r²SCAN at the searches' cutoff, in our DFT code, 4 runs (113 atoms): 602 to 1,170 s each on 8 vCPUs (AMD EPYC, Intel Xeon).", "a stretch of the search for hops, in r²SCAN at the searches' cutoff, in our DFT code, 10 runs (113 atoms): 162 to 7,535 s each on 8 vCPUs (AMD EPYC, Intel Xeon).", "bands that could complete a lower chain, in r²SCAN at the searches' cutoff, in our DFT code, 5 runs (113 atoms): 26 to 42 s each on one H100.", "single points in r²SCAN, with the search for lower states, in our DFT code, 12 runs (112 to 113 atoms): 43 to 282 s each on 8 vCPUs (AMD EPYC, AMD EPYC 9755, Intel Xeon, Intel Xeon 6975P-C).", "single points in r²SCAN, then r²SCAN+rVV10, then PBEsol, with the search for lower states, in our DFT code, 9 runs (113 atoms): 59 to 210 s each on 8 vCPUs (AMD EPYC, AMD EPYC 9755, Intel Xeon, Intel Xeon Platinum 8488C).", "single points in HSE06, then DD-PBE0, with the search for lower states, in our DFT code, 6 runs (113 atoms): 12 to 17 s each on one H200.", "relaxations of the film with the guest taken out, in r²SCAN at the searches' cutoff, in our DFT code, 4 runs (112 atoms): 89 to 131 s each on 4 vCPUs (AMD EPYC).", "single point with r²SCAN, then the RPA, in our DFT code, 2 runs (113 atoms): 33 to 36 s each on one H200.", "a stretch of the search for hops, in r²SCAN at the searches' cutoff, in our DFT code (113 atoms): 352 s on one H100.", "single points in HSE06, then DD-PBE0, with the search for lower states, in our DFT code, 3 runs (113 atoms): 12 to 16 s each on one H100.", "searches for saddles and their ends with a learned potential, and not DFT, 2 runs (113 atoms): 341 to 356 s each on one shared H100.", "saddles from proposed paths, in r²SCAN at the searches' cutoff, in our DFT code (113 atoms): 476 s on 8 vCPUs (AMD EPYC)."]}